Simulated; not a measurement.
{"formula": "Mg2TeS", "space_group": "I-42d", "property": "Seebeck coefficient against doping and temperature", "of": {"carriers": "electrons"}, "method": {"name": "Boltzmann equation at a constant relaxation time, on HSE06's bands with spin–orbit coupling", "program": "The DFT code and BoltzTraP2 26.3.1", "known_error": "In our only tests with gaps over 1 eV in r²SCAN, on three oxides and TiCoSb, whose gaps reach 2.2 eV, it fell short of all 14 measured coefficients, typically by a third. Our tests had bands that were fitted to HSE06's levels at fewer k-points."}, "notes": ["Each mass is that of one parabolic band with as many electrons and the same conductivity or Seebeck coefficient.", "The values without an axis are for grains of all orientations side by side.", "While one sign of carrier conducts, the coefficient depends on how the relaxation time changes with energy, and not on its length. The second set of values has scattering in proportion to the density of states, which in doped crystals missed measurements by more, nearly always falling short, and sometimes had the wrong sign.", "Doping only moves the Fermi level in the static crystal's bands, which is crude at 10²¹ per cm³. Phonon drag and polarons are left out, and whether the crystal can be so doped or so heated isn't calculated.", "The remaining notes are on the crystal's structure and ground state.", "The gap in r²SCAN+rVV10 is typically 20 to 30% too narrow, by our tests.", "With spin–orbit coupling a gap in r²SCAN+rVV10 is usually too narrow, so it needn't be nearer the real one than the gap without."], "caution": "Some of these results are doubtful; see the notes after them.", "structure": {"cell": {"a": 6.052, "c": 11.97}, "sites": [["Mg", "8d", 0.2935, 0.25, 0.125], ["Te", "4a", 0, 0, 0], ["S", "4b", 0, 0, 0.5]], "relaxed_in": "r²SCAN+rVV10", "starting_structure": "a calculated one from the Alexandria database"}, "values": {"net_doping_per_cm3": [1e+18, 1e+19, 1e+20, 1e+21], "seebeck_coefficient_microvolt_per_K": {"300 K": [-298, -125, -73, null], "600 K": [-414, -232, -133, null], "900 K": [-516, -327, -186, null]}, "seebeck_coefficient_with_scattering_by_density_of_states_microvolt_per_K": {"300 K": [-252, -86, 31, null], "600 K": [-335, -147, -3, null], "900 K": [-396, -203, -46, null]}, "seebeck_coefficient_by_axis_microvolt_per_K": {"a": {"300 K": [-298, -125, -73, null], "600 K": [-414, -232, -133, null], "900 K": [-516, -328, -187, null]}, "c": {"300 K": [-297, -126, -71, null], "600 K": [-413, -232, -132, null], "900 K": [-514, -325, -183, null]}}, "conductivity_over_relaxation_time_1e18_per_ohm_m_s": {"300 K": [0.13, 1.2, 9.6, null], "600 K": [0.12, 1.1, 9.1, null], "900 K": [0.1, 0.98, 8.5, null]}, "conductivity_over_relaxation_time_by_axis_1e18_per_ohm_m_s": {"a": {"300 K": [0.13, 1.2, 9.6, null], "600 K": [0.12, 1.1, 9.1, null], "900 K": [0.1, 0.98, 8.5, null]}, "c": {"300 K": [0.13, 1.2, 9.6, null], "600 K": [0.12, 1.1, 9.0, null], "900 K": [0.1, 0.97, 8.4, null]}}, "fermi_level_above_the_conduction_band_bottom_eV": {"300 K": [-0.02, 0.07, 0.26, null], "600 K": [-0.11, 0.03, 0.23, null], "900 K": [-0.23, -0.04, 0.18, null]}, "conductivity_mass_in_electron_masses": {"300 K": [0.22, 0.23, 0.29, null], "600 K": [0.24, 0.25, 0.31, null], "900 K": [0.28, 0.29, 0.33, null]}, "seebeck_mass_in_electron_masses": {"300 K": [0.22, 0.22, 0.54, null], "600 K": [0.27, 0.29, 0.55, null], "900 K": [0.4, 0.42, 0.61, null]}, "highest_power_factor_over_relaxation_time_1e10_W_per_m_K2_s": {"300 K": 6.5, "600 K": 22, "900 K": 41}, "doping_at_that_power_factor_per_cm3": {"300 K": 3e+20, "600 K": 4e+20, "900 K": 4e+20}, "seebeck_coefficient_at_that_power_factor_microvolt_per_K": {"300 K": -57, "600 K": -88, "900 K": -114}, "with_a_coefficient_of_at_least_100_microvolt_per_K": {"highest_power_factor_over_relaxation_time_1e10_W_per_m_K2_s": {"300 K": 1.9, "600 K": 22}, "doping_at_that_power_factor_per_cm3": {"300 K": 1e+19, "600 K": 3e+20}, "seebeck_coefficient_at_that_power_factor_microvolt_per_K": {"300 K": -119, "600 K": -101}}, "gap_of_these_bands_eV": 3.28}, "ground_state": {"method": "r²SCAN+rVV10", "program": "dft", "energy_above_hull_meV_per_atom": 55, "magnetic_order": "none"}, "notes_on_the_results": {"notes": ["HSE06's levels were calculated at every k-point. A rough fit to them, from r²SCAN's bands, served only to choose the first of those k-points.", "The bands have a gap of 3.28 eV, against a gap of 3.05 eV in r²SCAN with spin–orbit coupling.", "Within 0.3 eV of their bottom, the conduction bands have minima at Γ (one valley), at the zone-boundary point k = (0, 0, 1) (one valley, shared by 2 bands, 0.23 eV higher) and at Γ (one valley, 0.24 eV higher). Here k is in the reciprocal axes of the conventional cell. Valleys with a barrier of under 15 meV between them count as one. Where two bands cross, the interpolation can make the crossing look like a valley.", "The sums count the calculated bands' states within 1.2 eV of the band edges, with BoltzTraP2's limit on the Fermi function's argument (fd._FD_XMAX) set to 60. For the second set, our script finds the mean squared velocity at each energy in bins of 0.005 meV, on up to eight randomly shifted k-meshes.", "BoltzTraP2 interpolated the bands from 103 k-points that symmetry leaves distinct, and misses further points near the edges by about 1 meV. As a check, the sums were repeated with those further points in the interpolation, with other random shifts. That changes the given tables of Seebeck coefficients and conductivities by 2% or less, with a coefficient's size taken as at least 86 μV/K and at most 500.", "A null Seebeck coefficient at one doping is where the Fermi level would lie over 0.5 eV beyond the gap, which wasn't calculated.", "The highest power factor is sought among the dopings of 10¹⁷ to 10²¹ per cm³ that give the coefficient the carriers' own sign, and leave the Fermi level within 0.5 eV of the gap. At 300 and 600 K its coefficient is under 100 μV/K in size, so the carriers' own conduction of heat would leave a poor thermoelectric.", "The remaining notes are on the crystal's structure and ground state.", "Learned potentials relaxed some other structures of this formula and put them higher, and DFT didn't calculate them, so one may still be lower."]}, "run_times": {"this_property": ["r²SCAN single point, 2 runs (8 atoms): 8 s (75 k-points) and 15 s (200 k-points) on 4 vCPUs (Intel Xeon).", "r²SCAN single point with band energies, 2 runs (8 atoms, 75 k-points): 9 s (bands at 10 k-points) and 11 s (bands at 49 k-points) on 4 vCPUs (Intel Xeon 6975P-C).", "r²SCAN+SOC single point with band energies, 3 runs (8 atoms, 75 k-points): from 14 s (bands at 32 k-points) to 18 s (bands at 94 k-points) on 16 vCPUs (AMD EPYC), summing to 47 s.", "r²SCAN+SOC single point with band energies (8 atoms, 75 k-points, bands at 5 k-points): 19 s on 4 vCPUs (AMD EPYC).", "Gaussian-process model of a hybrid's correction to the bands, 5 runs: 1 to 4 s each on 4 vCPUs, summing to 10 s.", "HSE06+SOC single point with band energies, 4 runs (8 atoms, 16 k-points, light settings): from 1.9 min (bands at 20 k-points) to 2.4 min (bands at 28 k-points) on 16 vCPUs (AMD EPYC), summing to 8.5 min.", "HSE06+SOC single point with band energies (8 atoms, 16 k-points, bands at 135 k-points, light settings): 25 min on 16 vCPUs (Intel Xeon).", "BoltzTraP2, band interpolation and Boltzmann transport, 2 runs (8 atoms, 16 bands): 60 s (103 irreducible k-points) and 62 s (135 irreducible k-points) on 4 vCPUs (AMD EPYC).", "BoltzTraP2, band interpolation and search for valleys (8 atoms, 16 bands, 103 irreducible k-points): 6 s on 4 vCPUs (AMD EPYC).", "Together these used 9.4 vCPU-hours."]}}